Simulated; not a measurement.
{"title": "A matched pair for the selective deposition of HfO₂: Hf(NEtMe)₄, with no inhibitor, on TiSi₂(001) and on SiO₂", "precursor": "Hf(NEtMe)₄ [tetrakis(ethylmethylamido)hafnium]", "series": ["Selective deposition: Hf(NEtMe)₄ [tetrakis(ethylmethylamido)hafnium], with no inhibitor, on two surfaces. The first is each member in turn, and the second is amorphous SiO₂ with 4.1 OH per nm²", "Selective deposition: each precursor, with no inhibitor, on two surfaces. The first is bare C54-TiSi₂(001), and the second is amorphous SiO₂ with 4.1 OH per nm²"], "method": "Plane-wave PAW DFT, on periodic slabs. Learned potentials quenched any glass and proposed the poses and paths, and r²SCAN+rVV10 refined the lowest, so it gives the structures, bond lengths and charges. The other functionals' energies are single points on those structures, with hybrids only where the slab has a gap. A lower pose or path may exist, and only a few sorts of first reaction were searched.", "known_errors": "Such calculations failed our test of whether they predict a measured selectivity. A kinetic rule, which we fixed beforehand, turned their energies into a call of growth on one surface, on the other, or with no selectivity. It was right for 22 of 50 published cases (44%), where always saying “no selectivity” is right for 25. Of the 25 selective cases it got 6 and had 3 backwards, and it called 9 of the other 25 selective. Where all the functionals agreed it was right for 19 of 38. On 24 further cases it got 11, as does that same guess. This tests the slabs, the energies and that rule together, and says nothing of any one energy's accuracy. The simpler comparisons of rates that are given here weren't tested themselves, and neither they nor the methods' agreement should be read as a forecast of whether or where a film grows. Each surface is one small, ideal patch, which is taken to stay as it is. A rate is that of the most reactive site that was found, however scarce, so a face with few such sites can seem as reactive as one with many. Steps, grain boundaries, dirt, later reactions, the precursor's decomposition in the gas and the growth of nuclei are left out, so a ratio of first steps' rates isn't a film's selectivity. This method's transition states missed our check against measurements: r²SCAN+rVV10 put 18 of 19, mostly of small molecules on silicon and metals, lower against the gas than experiments do, and was off by 0.38 eV on average (76% of their mean size, or 3.7 decades in a rate at 250 °C), and rev-vdW-DF2 by 0.30 eV (59%). A second check judged r²SCAN+rVV10's mean errors by pass marks that we fixed beforehand. Its measurements are mostly of small molecules, and its desorptions mostly of weakly bound ones, near 200 K. The 55 free-energy barriers to desorption from metals were 22% off, mostly too high, which passes, but is no better than guessing one value for all (rev-vdW-DF2 was 30% off, mostly too low, and misses). Without Au and Ag r²SCAN+rVV10's error is 32%, which would miss. The 31 on bare oxides and graphite were 18% off, which passes (rev-vdW-DF2 was 29% off, and misses). The 20 prefactors of desorption were 1.5 decades off, mostly too high, which only just passes, but is no better than guessing one value for all. The 16 free-energy barriers to a first reaction on metals were 26% off, mostly too low, which misses (rev-vdW-DF2 was 26% off, mostly too low, and misses). The 14 free-energy barriers to a layer's decomposition on metals were 51% off, mostly too high, which misses, and is no better than guessing one value for all (rev-vdW-DF2 was 50% off, and misses). The worst was four times too high, in a perfect layer that left its fragments no free site, and 3 more layers gave no value. The 10 chances that a precursor reacts at a collision were 4.2 decades off, too high in 8, which misses, and is no better than guessing one value for all (rev-vdW-DF2 was 4.0 decades off, too high in 8, and misses). About half of those references are our estimates from the dose that saturates a face, whereas the calculation is for its best site. The 12 chances that H₂ or CH₄ reacts at a collision with a metal were 1.6 decades off, too high in 12, which passes (rev-vdW-DF2 was 1.0 decades off, too high in 10, and passes). The 43 full layers' densities were 27% off, which misses. On metals the outcome was right for 42 of 43 molecules that react on heating, and 18 of 27 that leave whole, which misses. Another 5 of its slowest cases hadn't ended. No rate was checked for a precursor of Mo, Ru or Hf, on a native oxide, or for any precursor on a layer. The TiSi₂(001) slab isn't in its lowest form. The values here count from the slab as it was prepared, unless they say otherwise. We didn't test whether a state has taken a lower form. The SiO₂ slab isn't in its lowest form. The values here count from the slab as it was prepared, unless they say otherwise.", "definitions": "Energies are electronic ones, in eV, with no zero-point term. A binding energy, a top and a reaction energy count from the surface and the molecule apart, and are negative where they lie lower. A reaction's top is its highest saddle, or what stands in for one, and its products may lie higher still. Its barrier is that top above the whole molecule's bound state, as it's given. No barrier was searched between that state and the gas or a path's start, so the desorption barrier is taken as the binding's size. A reaction's values are those of the site where its path was followed, and its product may lie lower at another. A table of the fastest reaction's rates takes each method's own fastest at each temperature. A star marks what is bound to the surface, and ·H a molecule or ligand that has taken up a hydrogen.", "rates": {"about": "Rates are by transition-state theory, from each named method's energies on r²SCAN+rVV10's structures, with a value for each temperature. The spread is the range of the methods' logarithms. rev-vdW-DF2 and optB88-vdW are close kin, so their agreement shows little. Gases are ideal, with their translation, rigid rotation, symmetry number and spin. Calculated vibrations are r²SCAN+rVV10's harmonic ones, of the whole molecule and of the surface's light atoms that it engages. A small imaginary one counts as real, and any under 50 cm⁻¹ is raised to that. Every site is taken to cover 0.2 nm², to match the calculated one, to ignore its neighbours and to trap each molecule that strikes it while it's empty. Desorption follows from that by detailed balance. “At once” marks a constant over kT/h, about 10¹³ s⁻¹, where this theory fails and no spread is given. A reaction's rate is how fast an unreacted site is converted for good, if that were its only reaction. A product can fall back until its by-product leaves, or until a further step uses it up, which is assumed to take a second. Only the time that a site spends unreacted is counted, so a rate can exceed that step's. A reaction with no barrier, whose product lies below the bound molecule, is taken straight from the gas, with no wait as that molecule, so its rate is an upper limit. An H atom that splits off an arriving molecule on a metal is assumed not to return. The rate includes the wait for a molecule, so it can't exceed the collisions, and methods that all reach that limit may still differ on the barrier. Tunnelling, other conformers and a weakly bound molecule's free gliding are left out, so the spread isn't the whole error. These are single steps on an ideal face, and not rates of growth.", "celsius": [150, 250, 350], "pressures_Pa": {"precursor": 10}}, "surfaces": {"TiSi₂(001)": {"is": "bare C54-TiSi₂(001)", "note": "This four-layer slab takes a slight (2×1) distortion, which is calculated and not a measured one.", "work_function_eV": {"r²SCAN+rVV10": 3.84}}, "SiO₂": {"is": "amorphous SiO₂ with 4.1 OH per nm²", "note": "This is one patch of 1.5 nm² of one glass, whose sites differ from each other and from other patches'. It has strained small rings, and hollows about 5 Å deep.", "slab's_band_edges_from_the_vacuum_eV": {"r²SCAN+rVV10": {"highest_filled": -8.15, "lowest_empty": -1.93}, "HSE06-D3(BJ)": {"highest_filled": -9.09, "lowest_empty": -1.75}}}}, "precursor_on_the_clean_surfaces": {"TiSi₂(001)": {"cell": "1.57 nm², 96 atoms before the gas, 3×3 k-points and 510 eV", "doubts": ["Some of these results are doubtful; see the notes after them."], "whole_molecule": {"held_by": "2 bonds between its N and the face's Ti and 2 bonds between its Hf and the face's Si", "shortest_distances_Å": {"its N to the face's Ti": 2.12, "its Hf to the face's Si": 2.88}, "its_most_stretched_bond": "Hf–N, by 17%", "bader_charge_of_the_bound_molecule_e": -0.27, "binding_energy_eV": {"r²SCAN+rVV10": -3.25, "rev-vdW-DF2": -3.01, "optB88-vdW": -3.18, "spread": "0.24 eV (7%)"}, "vibrations": "calculated", "desorption": {"log10_prefactor_per_second_at_250_C": 23.2, "log10_rate_constant_per_second": {"r²SCAN+rVV10": [-14.2, -7.1, -2.2], "rev-vdW-DF2": [-11.4, -4.8, -0.3], "optB88-vdW": [-13.4, -6.4, -1.7], "spread": [2.8, 2.3, 1.9]}}}, "fastest_reaction_by_r²SCAN+rVV10_at_250_C": {"equation": "Hf(NEtMe)₄ → C₁₂H₃₁HfN₄* + H*, by C–H scission, with further changes of bonds", "doubts": ["Some of these results are doubtful; see the notes after them."], "sort": "scission of one of its C–H bonds", "lengths_at_its_top_Å": {"C–H, parting": 1.84}, "bader_charge_of_the_gas's_atoms_at_its_end_e": -0.63, "barrier_eV": {"r²SCAN+rVV10": 1.17, "rev-vdW-DF2": 1.08, "optB88-vdW": 1.17, "spread": "0.09 eV (8%)"}, "top_eV": {"r²SCAN+rVV10": -2.08, "rev-vdW-DF2": -1.93, "optB88-vdW": -2.0, "spread": "0.15 eV (7%)"}, "reaction_energy_eV": {"r²SCAN+rVV10": -2.4, "rev-vdW-DF2": -2.22, "optB88-vdW": -2.33, "spread": "0.18 eV (7%)"}, "vibrations": "calculated", "log10_prefactor_per_second_at_250_C": 11.6, "notes_on_the_results": {"doubts": ["By r²SCAN+rVV10 at 250 °C its H could return within a second, so its rate holds only if that H is carried off.", "Bonds other than its own changed too, and the energies include that."]}}, "log10_rate_of_the_fastest_reaction_per_site_per_second": {"r²SCAN+rVV10": [-0.3, 2.0, 3.4], "rev-vdW-DF2": [0.7, 2.8, 3.8], "optB88-vdW": [-0.4, 1.9, 3.4], "spread": [1.1, 0.9, 0.4]}, "other_reactions": [{"equation": "Hf(NEtMe)₄ → Hf(NEtMe)₃* + NEtMe*, with further changes of bonds", "doubts": ["Some of these results are doubtful; see the notes after them."], "r²SCAN+rVV10": {"top_eV": -2.69, "reaction_energy_eV": -3.0}, "notes_on_the_results": {"doubts": ["At 250 °C its product mostly falls back.", "Its saddle is very loose, or another motion's.", "Bonds other than its own changed too, and the energies include that."]}}], "notes_on_the_results": {"doubts": ["The face has rearranged under the bound molecule, in that 3 of its Si–Si bonds parted. The binding includes that, and no barrier to it was searched for."]}}, "SiO₂": {"cell": "1.45 nm², 101 atoms before the gas, 1×1 k-points and 540 eV", "whole_molecule": {"held_by": "1 bond between its N and the face's Si, 1 bond between its Hf and the face's O and 1 hydrogen bond between its N and the face's H", "shortest_distances_Å": {"its N to the face's Si": 1.88, "its Hf to the face's O": 2.26, "its N to the face's H": 1.71}, "its_most_stretched_bond": "Hf–N, by 10%", "bader_charge_of_the_bound_molecule_e": 0.15, "binding_energy_eV": {"r²SCAN+rVV10": -1.71, "rev-vdW-DF2": -1.52, "optB88-vdW": -1.96, "HSE06-D3(BJ)": -1.72, "ωB97M-V": -1.78, "spread": "0.44 eV (26%)"}, "vibrations": "calculated", "desorption": {"log10_prefactor_per_second_at_250_C": 22.7, "log10_rate_constant_per_second": {"r²SCAN+rVV10": [4.2, 7.7, 10.1], "rev-vdW-DF2": [6.4, 9.5, 11.6], "optB88-vdW": [1.2, 5.3, 8.1], "HSE06-D3(BJ)": [4.0, 7.6, 10.0], "ωB97M-V": [3.2, 7.0, 9.5], "spread": [5.2, 4.2, 3.5]}}}, "fastest_reaction_by_r²SCAN+rVV10_at_250_C": {"equation": "O–H* + Hf(NEtMe)₄ → O–Hf(NEtMe)₃* + HNEtMe, with further changes of bonds", "doubts": ["Some of these results are doubtful; see the notes after them."], "sort": "exchange of its NEtMe with the face's O–H", "reaction_energy_with_the_by_product_in_the_gas_eV": {"r²SCAN+rVV10": -2.05, "rev-vdW-DF2": -2.0, "optB88-vdW": -2.23, "HSE06-D3(BJ)": -2.17, "ωB97M-V": -2.01, "spread": "0.23 eV (11%)"}, "desorption_barrier_of_the_by_product_eV": {"r²SCAN+rVV10": 1.4, "rev-vdW-DF2": 1.27, "optB88-vdW": 1.49, "HSE06-D3(BJ)": 1.35, "ωB97M-V": 1.51, "spread": "0.24 eV (17%)"}, "vibrations": "calculated", "notes_on_the_results": {"doubts": ["No barrier was found on the path to its product, so its rate is an upper limit.", "Bonds other than its own changed too, and the energies include that."]}}, "log10_rate_of_the_fastest_reaction_per_site_per_second": {"r²SCAN+rVV10": [4.1, 4.1, 4.0], "rev-vdW-DF2": [4.1, 4.1, 4.0], "optB88-vdW": [4.1, 4.1, 4.0], "HSE06-D3(BJ)": [4.1, 4.1, 4.0], "ωB97M-V": [4.1, 4.1, 4.0], "spread": [0.0, 0.0, 0.0]}}}, "comparison": {"about": "These are calculated steps on ideal slabs, and no forecast of whether or where a film grows, even where the methods agree. A rule that we built on such steps called 22 of 50 published cases of selective deposition rightly (44%), where always saying “no selectivity” gets 25. What follows comes from the same states as the rates above. The precursor's uptake is how often an empty site gains it for at least a second. Where the bound molecule stays that long, every collision is assumed to count, less any that a calculated saddle before that state turns back. Otherwise it's the collisions times the chance of its likeliest reaction that leaves its central atom there. It has a range where a product can fall back or carry that atom off, or where the whole molecule, if it ignored its neighbours, would fill most sites but leaves within a second, as the further step that uses that state up takes a second or no time. Where r²SCAN+rVV10 has a by-product leave within that second, its calculated exit is the further step, and gives no range.", "log10_of_the_precursor's_uptake_on_TiSi₂(001)_over_that_on_SiO₂": {"r²SCAN+rVV10": [0.0, 0.0, 0.0], "rev-vdW-DF2": [0.0, 0.0, 0.0], "optB88-vdW": [0.0, 0.0, 0.0], "spread": [0.0, 0.0, 0.0]}, "at_250_C": "By r²SCAN+rVV10, on TiSi₂(001) the precursor binds by 3.2 eV and stays, and is assumed to be taken up at every collision, which is an upper limit, as any barrier on its way in is left out. On TiSi₂(001) the face has to rearrange to reach its bound state. On SiO₂ the precursor is taken up by reacting (O–H* + Hf(NEtMe)₄ → O–Hf(NEtMe)₃* + HNEtMe, with further changes of bonds), at about 10^4 s⁻¹. On SiO₂ DFT didn't search for a barrier on the way to that path's start, so the rate may be too high. Its calculated uptake is within tenfold on the two by all 3 methods. It's over 1 s⁻¹ on both by all 3 methods."}, "run_times": {"about": "Measured hours of all the calculations that this pair draws on, most of which other records share. A card is a GPU.", "programs": ["dft", "dft", "PET-MAD-S 1.6.0", "dft-python", "simple-dftd3 1.7"], "r²SCAN+rVV10": {"core_hours": 1117.14}, "rev-vdW-DF2": {"core_hours": 28.65}, "optB88-vdW": {"core_hours": 34.52}, "HSE06-D3(BJ)": {"core_hours": 1.03, "card_hours": 0.02}, "ωB97M-V": {"core_hours": 5.09, "card_hours": 0.04}, "searches, and other runs": {"core_hours": 191.36, "card_hours": 0.05}}}